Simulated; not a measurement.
{"formula": "CrCoPt2", "space_group": "P4/mmm", "property": "orbital make-up of the electronic states", "method": {"name": "r²SCAN, with Löwdin's projections of the states", "program": "our DFT code", "known_error": "In our tests on 61 crystals, our DFT code and VASP agreed within 0.05 eV on a centre and 1 point on a share nine times in ten, but another choice of orbitals often changes a share by 10 to 60% of itself, and typically moves a centre by 0.1 eV, or by 0.3 for an early metal's d and 0.7 for a metal's p."}, "notes": ["Our DFT code projects the states on free atoms' orbitals, made orthogonal by Löwdin's method, and our own script averages over energy, so counts and shares are approximate.", "A shell's centre is the mean energy of the middle 80% of its filled states, over all its element's atoms, and its marks are the means around their 10% and 90% points. Its count includes its share of the bonds, so a formally empty shell has one too.", "Energies are from the Fermi level, and states are counted down to −12 eV, or −17 for Cr 3d. A shell may have gaps between its marks, so its centre is a mean and needn't be a level. Weight in a distant band can pull a mark far out, and the centre too.", "Densities of states are of both spins, and are converged to about 5%, except beside narrow peaks and in dips. Those at the Fermi level are averaged over about 0.1 eV, so beside a steep edge they take in its tail.", "The rest of the states lies in shells that aren't named, such as most elements' outer s, or in no orbital, as between the atoms. Most metals' empty p shells aren't projected on, so their neighbours' counts and shares take in part of that weight.", "These states are calculated without spin–orbit coupling, which would split Pt 5d.", "The remaining notes are on the crystal's structure and ground state.", "r²SCAN puts the magnetic metals Cr, Fe and Co too low in energy beside many of their compounds, so one that has been made can seem unstable, most of all where that element is among its competing phases.", "r²SCAN can give a metal moments that are too large, or that the real one lacks, and can choose the wrong order."], "values": {"filled_shells": {"Cr 3d": {"electrons_per_atom": 4.9, "centre_eV": -2.43, "lower_mark_eV": -5.5, "upper_mark_eV": -0.6}, "Co 3d": {"electrons_per_atom": 7.6, "centre_eV": -2.74, "lower_mark_eV": -5.1, "upper_mark_eV": -0.8}, "Pt 5d": {"electrons_per_atom": 9.0, "centre_eV": -3.99, "lower_mark_eV": -6.1, "upper_mark_eV": -1.5}}, "states_at_the_fermi_level_per_eV_per_atom": 0.59, "mean_states_per_eV_per_atom_in_ranges_from_the_fermi_level": {"−1.5 to 0 eV": 0.97, "−0.3 to 0 eV": 0.53, "0 to 0.3 eV": 0.67, "0 to 1.5 eV": 0.76}, "shares_at_the_fermi_level_percent": {"Pt 5d": 33, "Cr 3d": 30, "Co 3d": 27, "the rest": 10}, "states_at_the_fermi_level_per_eV_per_atom_of_its_element": {"Cr 3d": 0.7, "Co 3d": 0.63, "Pt 5d": 0.39}}, "structure": {"cell": {"a": 3.879, "c": 3.706}, "sites": [["Cr", "1a", 0, 0, 0], ["Co", "1c", 0.5, 0.5, 0], ["Pt", "2e", 0, 0.5, 0.5]], "relaxed_in": "r²SCAN", "starting_structure": "a calculated one from the Materials Project"}, "ground_state": {"method": "r²SCAN", "program": "our DFT code", "energy_above_hull_meV_per_atom": 46, "magnetic_order": "ferrimagnetic"}, "notes_on_the_results": {"notes": ["Within 1.5 eV of the Fermi level the density of states, per eV and atom and averaged over about 0.1 eV, is highest (1.52) at −1.30 eV. Within 1.5 eV of the Fermi level it is lowest (0.51) at −0.20 eV."]}, "run_times": {"this_property": ["Our DFT code, r²SCAN single point with density of states (4 atoms, 810 k-points, 5,202-point k-mesh for the density of states, spin-polarised): 84 s on 4 vCPUs (AMD EPYC)."]}}